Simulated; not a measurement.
{"capacitor": "A film of wurtzite Al₀.₆₇Sc₀.₃₃N (0001), 8 cation planes thick, at the polar bulk's lattice, between Pt(001) electrodes", "model": "It's a periodic stack at 0 K, which starts as one domain with abrupt, coherent interfaces, though the search may move their outermost anions. One slab of the electrode joins the film's top to the next image's bottom, which shorts the capacitor. The cell's area is 82.9 Å², each plane has 9 of the film's cations, and the electrodes are strained onto it. The alloy is one ordered arrangement, with the same composition in every layer, and its rarer cations in zigzag chains of neighbours across the film, so its gap can differ from a random alloy's. Unless a change is named, the film starts stoichiometric, in whole bilayers. Polarisation is counted from the flat, layered form's, so it points to the metal-polar face.", "method": "Plane-wave PAW DFT in VASP 6.6.1 at 520 eV, with 3 irreducible k-points, Gaussian smearing of 0.15 eV and no spin. For each face the learned potential PET-MAD proposed structures, from a basin-hopping search of the registry and the outermost atoms' places, at one orientation of the electrode. Where it found several low ones, they were ranked by three DFT steps each, in a film of 6 cation planes whose middle was held as in the bulk. The whole stack's atoms and its third cell vector were then relaxed in r²SCAN+rVV10, with PET-MAD proposing the steps. Every other method is a single point on that structure. A barrier is the distance from the Fermi level to the film's band edge, extrapolated to its outermost cations along the straight line of the electrostatic potential at its middle's atoms, whose slope is the field. In a polar (001) fluorite that line is fitted with a tail from each face, which falls to 31% a plane, so its field is the one that the middle would have without the faces' distortions. r²SCAN+rVV10's edges are those of a crystal that repeats the film's middle, on a Γ-centred mesh and without spin–orbit coupling. Each other method's edges are those, moved by its difference from r²SCAN+rVV10 in the bulk. r²SCAN+rVV10, PBEsol, LDA and RPBE, whose gaps are too small, are each self-consistent in the whole stack, as is TASK, whose gap is wider. The values with HSE06's edges keep r²SCAN+rVV10's potential and Fermi level in the stack. The polarisation is the Berry phase of the crystal that repeats the middle, and the displacement field adds the electrons' response to the film's field, by PBEsol's optical permittivity. A layer's offset is null where it lacks a fifth or more of the bulk's anions. A contact is a pair within 1.2 times the sum of its covalent radii, and isn't a bond where anions lie between two metals.", "known_errors": "These ideal interfaces miss our marks against measured ones, which are rough, oxidised and full of defects. Our 52 barriers with HSE06's edges are a mean of 0.6 eV (28%) off, counting three that we couldn't calculate as wholly wrong, and their changes between electrodes 0.47 eV (94%), with 71% of signs right. In GaN the Fermi level always came out too near the valence band, by up to 1.2 eV. In our own tests, HSE06 in the whole stack differed from its edges alone by a mean of 0.15 eV, and by up to 0.7 (25%). An electrode twice as thick moved two stacks' barriers by up to 0.07 eV (3%), and Quantum ESPRESSO matched VASP's PBEsol barriers to a mean of 0.01 eV (under 1%). The barriers' changes on switching also miss our mark. Eight are a mean of 0.7 eV (130%) from measured ones, which is worse than guessing no change. SrRuO₃'s screening length on BaTiO₃ is 2.1 and 3.4 times two measured ones. An electrode twice as thick moved two stacks' changes by 0.05 eV (14 and 10%). Faces of nearly the same energy can have very different barriers, and the search can miss a lower one. Between HfO₂, Hf₀.₅Zr₀.₅O₂ and ZrO₂ on one electrode, beyond the usual shift between those films, 30% of the barriers differed by over 0.25 eV (14% of their mean), and the worst by 2.5 eV, which can reverse the change on switching. So such a difference may come from the face that was found, and not from the film or electrode.", "doubts": ["The electrode is strained by up to 5.8%."], "the_film's_bulk": {"lattice": "stress-free", "atoms_in_its_cell": 12, "that_cell's_r²SCAN+rVV10_edges_A": [5.636, 5.657, 4.96], "angles_deg": [90.0, 90.0, 119.9], "gaps_eV": {"r²SCAN+rVV10": 3.28, "PBEsol": 2.8, "LDA": 2.75, "RPBE": 2.94, "TASK": 3.93, "HSE06": 4.2}, "the_polar_phase's_r²SCAN+rVV10_polarisation_across_the_film_uC_per_cm2": 106.3, "its_PBEsol_optical_permittivity": 5.7}, "the_electrodes": {"crystal": "fcc Pt", "face": "Pt(001)", "r²SCAN+rVV10_bulk_a_b_c_A": [3.935, 3.935, 3.935], "principal_strains_to_fit_the_film_percent": [5.8, 1.3], "atomic_planes": 5, "atoms_in_its_first_plane": {"Pt": 10}}, "on_switching": {"about": "The downward state is the upward one inverted. Each polarity has its own lowest interfaces, so these include any change in their bonding or registry, which a real electrode may not follow. The effective screening length is ε₀ times the barrier's change over the displacement field's, and is negative where that bonding outweighs the imperfect screening.", "either_electrode": {"electron_barrier_with_the_polarisation_pointing_away_less_towards_it_eV": {"the_methods_agree_in_sign": "yes"}}}, "polarised_upwards": {"outcome": "It stays polar, with 99% of the bulk's polarisation across its middle.", "between_the_outermost_cation_planes_A": 17.44, "barriers_at_the_bottom_and_top_eV": {"HSE06's edges on r²SCAN+rVV10's line-up": {"for_electrons": [2.17, 2.37], "for_holes": [1.94, 1.73]}, "r²SCAN+rVV10": {"for_electrons": [1.83, 2.03], "for_holes": [1.36, 1.16]}, "PBEsol": {"for_electrons": [1.51, 1.7], "for_holes": [1.19, 1.0]}, "LDA": {"for_electrons": [1.48, 1.66], "for_holes": [1.17, 1.0]}, "RPBE": {"for_electrons": [1.61, 1.8], "for_holes": [1.23, 1.05]}, "TASK": {"for_electrons": [2.31, 2.52], "for_holes": [1.53, 1.32]}, "PBEsol_on_a_finer_k-mesh": {"for_electrons": [1.48, 1.69], "for_holes": [1.22, 1.02]}}, "r²SCAN+rVV10_in_the_middle": {"upward_polarisation_of_its_structure_at_no_field_uC_per_cm2": 105.3, "upward_displacement_field_uC_per_cm2": 105.9, "strain_across_the_film_percent": 0.0}, "r²SCAN+rVV10_cation_planes_from_the_bottom": {"height_A": [0.0, 2.49, 4.97, 7.45, 9.94, 12.4, 14.87, 17.44], "cations'_offset_above_their_layer's_anions_A": [0.43, 0.5, 0.5, 0.51, 0.5, 0.49, 0.51, 0.58], "that_offset_in_the_bulk_A": [0.5, 0.5, 0.5, 0.5, 0.5, 0.5, 0.5, 0.5], "states_at_the_Fermi_level_per_eV_and_cation": [0.027, 0.0047, 0.00054, 0.00014, 0.00031, 0.001, 0.011, 0.024], "cations'_mean_Bader_charge_e": [2.22, 2.22, 2.22, 2.22, 2.22, 2.22, 2.23, 2.18]}, "r²SCAN+rVV10_interfaces": {"bottom": {"outermost_cations_to_the_electrode's_first_plane_A": 2.47, "that_plane's_buckling_A": 0.57, "outermost_non-metals'_heights_beyond_those_cations_A": {"N": [0.16, 0.26, 0.29, 0.44, 0.48, 0.49, 0.52, 0.55, 0.63]}, "contacts_from_the_film_to_the_electrode": [{"pair": "N–Pt", "per_nm2": 10.9, "shortest_and_mean_A": [2.05, 2.11]}, {"pair": "Sc–Pt", "per_nm2": 12.1, "shortest_and_mean_A": [2.73, 3.11]}, {"pair": "Al–Pt", "per_nm2": 7.2, "shortest_and_mean_A": [2.8, 2.88]}], "Bader_charge_of_the_electrode's_nearer_half_e_per_nm2": 0.5, "outermost_non-metals'_mean_Bader_charges_e": {"N": -1.81}, "search": "PET-MAD relaxed 192 structures, and DFT tried 4. In J/m² over the chosen one they had 0.00, 0.01, 0.00, 0.11 in r²SCAN+rVV10, roughly, and -0.02, -0.01, 0.00, 0.00 on PET-MAD."}, "top": {"outermost_cations_to_the_electrode's_first_plane_A": 2.18, "that_plane's_buckling_A": 0.62, "outermost_non-metals'_heights_beyond_those_cations_A": {"N": [-0.75, -0.72, -0.67, -0.66, -0.64, -0.56, -0.56, -0.39, -0.25]}, "contacts_from_the_film_to_the_electrode": [{"pair": "N–Pt", "per_nm2": 2.4, "shortest_and_mean_A": [2.33, 2.36]}, {"pair": "Al–Pt", "per_nm2": 14.5, "shortest_and_mean_A": [2.52, 2.68]}, {"pair": "Sc–Pt", "per_nm2": 15.7, "shortest_and_mean_A": [2.78, 3.05]}], "Bader_charge_of_the_electrode's_nearer_half_e_per_nm2": -5.55, "outermost_non-metals'_mean_Bader_charges_e": {"N": -2.13}, "search": "PET-MAD relaxed 192 structures, and DFT tried 4. In J/m² over the chosen one they had 0.00, 0.11, 0.00, 0.00 in r²SCAN+rVV10, roughly, and -0.07, -0.05, -0.00, 0.00 on PET-MAD."}}, "r²SCAN+rVV10_structure": {"formula": "Sc24N72Al48Pt50", "cell_A": [[5.636, 0.0, 0.0], [-2.818, 14.715, 0.0], [1.483, 5.536, 29.523]], "only_these_atoms_are_printed": "those from 0.7 Å inside the outermost cations' planes to 3.7 Å outside", "atoms_x_y_z_A": "Pt 1.77 4.96 -2.81; Pt 1.74 14.08 -2.53; Pt 4.57 2.21 -2.51; Pt 1.73 2.34 -2.49; Pt -1.07 7.69 -2.46; Pt 1.74 7.58 -2.43; Pt 4.62 4.94 -2.42; Pt -1.06 10.56 -2.40; Pt -1.05 14.37 -2.36; Pt 1.80 10.32 -2.24; N 1.82 13.07 -0.63; N -0.99 11.55 -0.55; N 1.73 3.07 -0.52; N 4.54 1.89 -0.49; N 1.73 6.82 -0.48; N -1.09 8.02 -0.44; N -0.81 4.95 -0.29; N -0.78 14.68 -0.26; Sc 2.71 4.95 -0.18; N 2.04 9.93 -0.16; Sc 5.59 0.12 -0.07; Al 0.06 13.02 -0.03; Al 2.87 11.62 -0.01; Sc -0.05 9.78 0.01; Al -0.03 3.29 0.06; Al 2.79 1.67 0.06; Al -0.02 6.60 0.07; Al 2.80 8.22 0.10; N -0.19 3.30 16.77; N 0.03 0.16 16.78; N 2.85 1.52 16.80; N 0.07 6.51 16.88; N 2.71 8.23 16.88; N 0.11 10.01 17.05; N 2.88 5.06 17.19; Al -0.98 11.59 17.30; Al 2.00 9.90 17.33; Sc 1.85 13.10 17.34; Al 4.67 1.67 17.35; Al 1.83 0.01 17.37; Al -0.82 4.93 17.44; Sc 1.76 3.17 17.53; Al 1.85 6.67 17.60; Sc -0.95 8.21 17.70; Pt 0.43 10.85 19.25; Pt 3.20 4.56 19.45; Pt 3.24 10.81 19.45; Pt -2.33 13.72 19.62; Pt 0.43 13.79 19.63; Pt 3.30 1.78 19.64; Pt 0.46 1.76 19.64; Pt 0.39 4.49 19.75; Pt 3.24 7.22 19.87; Pt 0.48 7.18 19.87; Pt -0.98 9.14 21.10; Pt 1.82 9.14 21.13"}}, "run_times": ["r²SCAN+rVV10 relaxation of the film's bulk crystal in VASP (12 atoms): 1,844 s on 32 vCPUs (AMD EPYC).", "r²SCAN+rVV10, PBEsol, LDA, RPBE, TASK band edges of the film's bulk crystal in VASP (12 atoms): 82 s on 32 vCPUs (Intel Xeon).", "HSE06 band edges of the film's bulk crystal in VASP (12 atoms): 927 s on 32 vCPUs (AMD EPYC).", "r²SCAN+rVV10 Berry phases and PBEsol optical permittivity of the film's bulk crystal in VASP (12 atoms): 672 s on 32 vCPUs (AMD EPYC).", "r²SCAN+rVV10 relaxation of an electrode's bulk crystal in VASP (4 atoms): 309 s on 16 vCPUs (AMD EPYC).", "search for an interface's structure with the learned potential PET-MAD, 2 runs (122 atoms): 419 to 561 s each on 32 vCPUs (AMD EPYC, Intel Xeon).", "first relaxation of a capacitor with the learned potential PET-MAD, 8 runs (158 to 194 atoms): 18 to 32 s each on 8 vCPUs (AMD EPYC, Intel Xeon).", "r²SCAN+rVV10 relaxation of a capacitor in VASP, with steps from PET-MAD, 8 runs (158 to 194 atoms): 1,977 to 7,617 s each on 32 vCPUs (AMD EPYC, Intel Xeon).", "r²SCAN+rVV10 single point of a capacitor in VASP, with Bader charges by critic2 (194 atoms): 1,683 s on 32 vCPUs (Intel Xeon).", "PBEsol, LDA, RPBE single points of a capacitor in VASP (194 atoms): 2,175 s on 32 vCPUs (AMD EPYC).", "PBEsol single point of a capacitor in VASP (194 atoms): 1,862 s on 32 vCPUs (AMD EPYC).", "r²SCAN+rVV10 single point of a capacitor with spin in VASP (194 atoms): 5,564 s on 32 vCPUs (AMD EPYC).", "TASK single point of a capacitor in VASP (194 atoms): 2,167 s on 32 vCPUs (AMD EPYC).", "r²SCAN+rVV10 band edges and Berry phase of a crystal that repeats the film's middle in VASP (12 atoms): 89 s on 32 vCPUs (AMD EPYC)."]}